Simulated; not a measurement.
{"material": "amorphous Ti₀.₈Si₀.₂O₂ on monolayer MoS₂", "family": "amorphous insulators on monolayer channels", "design": {"channel": "MoS2", "host": "Ti", "guest": "Si", "share": 0.2, "nitrogen": 0}, "what": "one periodic stack of amorphous Ti₀.₈Si₀.₂O₂ and monolayer MoS₂, with two interfaces", "formula": "Mo12Ti32H8O84S24Si8", "method": "A stack is periodic, with one perfect trigonal prismatic sheet of 12 formula units between the two faces of a film of the insulator. The film was melted and quenched alone by the learned potential PET-MAD, with every mass set to 25 u, and four hydrogens on each face, which extra anions balance (two H₂O in an oxide). Restraints kept it within 21 Å, the anions apart, and each hydrogen on an anion near its face. That potential, with D3's dispersion, laid the sheet on the film and set the stack's height. Then r²SCAN+rVV10 relaxed its atoms for up to about eight steps at Γ, and r²SCAN at one other k-point lined up the sheet and the film's middle by the potentials at their atoms. The insulator's edges are medians over 6 cells of the glass alone, which PET-MAD quenched and r²SCAN relaxed. They are from PBE0 with 1/ε∞ of exact exchange, in one snapshot of PET-MAD's zero-point and 300 K vibrations. The sheet is cut from the 2H crystal, as r²SCAN+rVV10 relaxes that. Its edges are the free sheet's in HSE06, each moved as spin–orbit coupling moves r²SCAN's. The code is our DFT code, but for the crystal, the spin–orbit shifts and the glass's ε∞, which are VASP's.", "check_against_measurements": {"summary": "This method failed its check, against 20 barriers for holes by photoemission on MoS₂ and WS₂ of one or more layers. A change of insulator was 1.31 eV off (root mean square), where 0.5 was allowed and predicting no change gives 1.28. The values were 1.0 eV off, and the worst, one each of TiO₂ and ZnO, 2.5 eV. Three changes of channel on silica were 0.95 eV off, against 0.57. Six conduction edges by internal photoemission were from 0.4 eV too low to 1.4 eV too high. These figures are from before hydrogen was tethered to the anions in the melt. The channel's gap, which the barrier for electrons subtracts, is unchecked, as are the density, the permittivity and the bonds.", "properties": {}}, "caveats": ["The barriers rest on the dipoles of the film's faces, which the potential and the assumed amount of hydrogen set, and the standard errors leave that out. The potential feels no long-range field, and nothing keeps a film unpolarised. So a stack's barriers are for the film's middle, between faces whose own can differ by 2 eV. An insulator that is grown on a sheet may meet it quite differently, and its screening of the sheet's gap isn't included.", "A stack has a gap if r²SCAN gives it over 0.3 eV at its one k-point. The others are averaged in, and the mean is unsound if they are the majority.", "By our own rule, a cell is partly crystallised if its cations' strongest Bragg peak is over half a perfect crystal's. Glassy ones have 0.15 to 0.4 of it, and some lie between.", "The hybrid's gaps of these glasses can miss those of real films by about 2 eV either way. Silica's is 9.9 eV against a measured 8.9 (Afanas'ev and Stesmans, 2000).", "The quick quench leaves defects in some films, such as molecules of water, or silicon with under four anions."], "against_photoemission": "This very pair wasn't compared. In the check's TiO₂ on monolayer MoS₂, the barrier for holes is within 0.1 eV of one group's measured value. In the check's TiO₂ on multilayer MoS₂, the barrier for holes is 2.49 eV above one group's measured value. Those two groups' measurements conflict by about 2.5 eV, once the calculated change with thickness is allowed for. This design may miss by another amount.", "this_stack": {"electron_barrier_ev": 0.86, "hole_barrier_ev": 2.306, "r2scan_gap_at_one_k_point_ev": 1.715}, "mean_of_all_stacks": {"electron_barrier_ev": 0.691, "hole_barrier_ev": 2.478, "percent_with_a_gap": 100.0}, "partly_crystallised": false, "strongest_bragg_peak_of_the_cations": 0.203, "closest_pair_across_without_hydrogen": {"atoms": "S–O", "angstrom": 2.94}, "hydrogens_on_no_anion": 0, "oxygens_with_two_or_more_hydrogens": 0, "silicons_with_under_four_anions": 0, "quench_ps": 14.1, "structure_from_learned_potential": {"lattice_angstrom": [[11.0, 0.0, 0.0], [-5.5, 9.526, 0.0], [0.0, 0.0, 27.845]], "sites_fractional": [["Mo", 0.1397, 0.6515, 0.0553], ["S", 0.8069, 0.3185, 1.0], ["S", 0.8076, 0.3192, 0.1117], ["Mo", 0.3063, 0.9843, 0.0548], ["S", 0.9729, 0.6496, 0.9991], ["S", 0.9732, 0.6532, 0.1108], ["Mo", 0.1395, 0.1517, 0.0546], ["S", 0.805, 0.8183, 0.9985], ["S", 0.8047, 0.8172, 0.1097], ["Mo", 0.3061, 0.4855, 0.0551], ["S", 0.973, 0.153, 0.9992], ["S", 0.973, 0.151, 0.1109], ["Mo", 0.4727, 0.8191, 0.0554], ["S", 0.1391, 0.4849, 0.9995], ["S", 0.14, 0.4856, 0.1113], ["Mo", 0.4734, 0.3202, 0.0558], ["S", 0.1404, 0.9853, 0.9985], ["S", 0.1376, 0.9831, 0.109], ["Mo", 0.6383, 0.6512, 0.0545], ["S", 0.3074, 0.3192, 0.9994], ["S", 0.3049, 0.3181, 0.1109], ["Mo", 0.8055, 0.9852, 0.0549], ["S", 0.4717, 0.6531, 0.9993], ["S", 0.4733, 0.6525, 0.111], ["Mo", 0.6417, 0.1524, 0.056], ["S", 0.3062, 0.8174, 0.9994], ["S", 0.3059, 0.8189, 0.1111], ["Mo", 0.8067, 0.4847, 0.0556], ["S", 0.4761, 0.1551, 0.0012], ["S", 0.4729, 0.1522, 0.1111], ["Mo", 0.9718, 0.8168, 0.054], ["S", 0.6402, 0.4844, 0.9995], ["S", 0.6402, 0.4869, 0.1112], ["Mo", 0.9731, 0.3188, 0.0555], ["S", 0.6387, 0.9859, 0.9996], ["S", 0.6401, 0.985, 0.1115], ["Ti", 0.3791, 0.6162, 0.4166], ["Ti", 0.6025, 0.5163, 0.4777], ["O", 0.2151, 0.1481, 0.4539], ["Si", 0.96, 0.636, 0.626], ["O", 0.4937, 0.4801, 0.8004], ["O", 0.3989, 0.1666, 0.2912], ["O", 0.481, 0.6291, 0.2716], ["Ti", 0.8994, 0.2763, 0.6124], ["O", 0.3651, 0.7926, 0.6183], ["Ti", 0.4175, 0.7869, 0.6842], ["O", 0.4314, 0.375, 0.49], ["Ti", 0.5983, 0.4395, 0.7624], ["O", 0.285, 0.5365, 0.7886], ["Si", 0.2033, 0.996, 0.46], ["O", 0.9632, 0.8212, 0.7327], ["Ti", 0.801, 0.16, 0.4903], ["O", 0.1072, 0.8739, 0.4225], ["O", 0.2494, 0.7884, 0.8381], ["O", 0.6818, 0.1113, 0.748], ["O", 0.3167, 0.8404, 0.7196], ["O", 0.5429, 0.8854, 0.3076], ["O", 0.7268, 0.6728, 0.2325], ["O", 0.8781, 0.837, 0.5455], ["Ti", 0.9352, 0.9839, 0.7453], ["Ti", 0.668, 0.5972, 0.371], ["O", 0.5399, 0.7519, 0.841], ["O", 0.1833, 0.2966, 0.5238], ["O", 0.8649, 0.0944, 0.6139], ["O", 0.2582, 0.5595, 0.8773], ["O", 0.9672, 0.9309, 0.1959], ["O", 0.7025, 0.482, 0.5279], ["Ti", 0.9076, 0.4888, 0.7836], ["O", 0.3563, 0.5929, 0.5542], ["O", 0.2493, 0.302, 0.852], ["O", 0.0377, 0.7674, 0.5897], ["Ti", 0.4254, 0.7854, 0.5613], ["O", 0.2849, 0.7693, 0.5125], ["O", 0.1424, 0.8545, 0.3218], ["Ti", 0.7303, 0.324, 0.4127], ["Ti", 0.8467, 0.4541, 0.5309], ["O", 0.6694, 0.3963, 0.2496], ["O", 0.249, 0.4089, 0.4376], ["O", 0.3565, 0.0178, 0.9059], ["O", 0.3607, 0.0171, 0.4576], ["Ti", 0.2773, 0.1506, 0.7493], ["Ti", 0.7342, 0.9263, 0.635], ["O", 0.9558, 0.2333, 0.4549], ["Si", 0.004, 0.8048, 0.5371], ["O", 0.7326, 0.9515, 0.2395], ["Ti", 0.5705, 0.5283, 0.2588], ["O", 0.543, 0.0111, 0.8241], ["O", 0.1008, 0.0906, 0.7764], ["O", 0.6264, 0.2456, 0.3586], ["O", 0.532, 0.961, 0.5293], ["O", 0.9189, 0.3517, 0.7533], ["O", 0.3061, 0.3302, 0.7276], ["Ti", 0.0182, 0.8657, 0.3611], ["O", 0.6378, 0.1296, 0.2684], ["O", 0.0745, 0.4973, 0.5187], ["O", 0.6474, 0.7379, 0.3442], ["O", 0.8198, 0.2572, 0.5522], ["O", 0.1757, 0.5855, 0.427], ["O", 0.5197, 0.785, 0.7459], ["O", 0.8059, 0.3518, 0.4773], ["O", 0.793, 0.5624, 0.7549], ["O", 0.3517, 0.5965, 0.6865], ["Ti", 0.9981, 0.1195, 0.3269], ["Ti", 0.1839, 0.6014, 0.8275], ["O", 0.4891, 0.5189, 0.8998], ["O", 0.6793, 0.464, 0.425], ["O", 0.1369, 0.9373, 0.5136], ["Ti", 0.366, 0.4883, 0.8508], ["O", 0.8184, 0.0905, 0.3197], ["Ti", 0.0551, 0.3744, 0.4102], ["Ti", 0.4846, 0.9574, 0.4674], ["Ti", 0.612, 0.8898, 0.7937], ["O", 0.6833, 0.3393, 0.8029], ["Ti", 0.5879, 0.2475, 0.2962], ["Si", 0.267, 0.3028, 0.4746], ["O", 0.4176, 0.3835, 0.2284], ["O", 0.9033, 0.3999, 0.3914], ["O", 0.219, 0.008, 0.7111], ["O", 0.6541, 0.1151, 0.4452], ["Ti", 0.2938, 0.2125, 0.2526], ["Ti", 0.5686, 0.1685, 0.7795], ["O", 0.8564, 0.6969, 0.3704], ["O", 0.5874, 0.5625, 0.7157], ["O", 0.3761, 0.6443, 0.3541], ["O", 0.5914, 0.4729, 0.3211], ["Ti", 0.1332, 0.6526, 0.481], ["O", 0.2428, 0.0815, 0.2042], ["Ti", 0.1843, 0.4415, 0.5542], ["O", 0.0896, 0.3755, 0.6099], ["O", 0.7954, 0.9277, 0.7883], ["O", 0.1365, 0.1907, 0.2794], ["Ti", 0.3867, 0.5153, 0.7367], ["O", 0.9122, 0.4884, 0.599], ["O", 0.5969, 0.932, 0.6639], ["Ti", 0.132, 0.7969, 0.7207], ["O", 0.0701, 0.2981, 0.3583], ["Ti", 0.3666, 0.9682, 0.8466], ["O", 0.6481, 0.6952, 0.4983], ["O", 0.818, 0.6253, 0.649], ["O", 0.7808, 0.9852, 0.5031], ["O", 0.0322, 0.0355, 0.3759], ["O", 0.3649, 0.0908, 0.8011], ["O", 0.9157, 0.1247, 0.7161], ["O", 0.5272, 0.5755, 0.4199], ["O", 0.9698, 0.6625, 0.5047], ["Si", 0.6852, 0.0159, 0.2837], ["Ti", 0.7842, 0.6854, 0.7037], ["Si", 0.5104, 0.7275, 0.318], ["O", 0.992, 0.4952, 0.8396], ["O", 0.5027, 0.2556, 0.7366], ["O", 0.8119, 0.266, 0.6695], ["Si", 0.8339, 0.2113, 0.7208], ["O", 0.7926, 0.8524, 0.6846], ["Ti", 0.8386, 0.8634, 0.2429], ["O", 0.4597, 0.7934, 0.4404], ["O", 0.0694, 0.6808, 0.6702], ["O", 0.9317, 0.9167, 0.2986], ["O", 0.0732, 0.6499, 0.7662], ["Si", 0.7367, 0.8365, 0.5286], ["O", 0.6416, 0.8221, 0.5778], ["H", 0.6992, 0.3807, 0.2189], ["H", 0.2312, 0.9302, 0.3108], ["H", 0.3083, 0.0564, 0.1915], ["H", 0.0694, 0.9799, 0.2003], ["H", 0.1724, 0.2409, 0.8311], ["H", 0.5806, 0.7661, 0.8726], ["H", 0.5636, 0.4976, 0.8972], ["H", 0.4006, 0.0847, 0.9317]]}, "structure_after_r2scan": {"lattice_angstrom": [[11.0, 0.0, 0.0], [-5.5, 9.526, 0.0], [0.0, 0.0, 27.845]], "sites_fractional": [["Mo", 0.1092, 0.6802, 0.0544], ["S", 0.7768, 0.3474, 0.9982], ["S", 0.7771, 0.3472, 0.1107], ["Mo", 0.2756, 0.0134, 0.0537], ["S", 0.9426, 0.679, 0.9979], ["S", 0.9428, 0.6816, 0.1101], ["Mo", 0.1099, 0.1808, 0.0532], ["S", 0.7751, 0.8468, 0.9974], ["S", 0.7767, 0.8475, 0.1098], ["Mo", 0.2763, 0.5141, 0.0542], ["S", 0.9427, 0.181, 0.9977], ["S", 0.9434, 0.1799, 0.1098], ["Mo", 0.4429, 0.8473, 0.0543], ["S", 0.1096, 0.5139, 0.9982], ["S", 0.1096, 0.5138, 0.1104], ["Mo", 0.4426, 0.3484, 0.0547], ["S", 0.11, 0.0137, 0.997], ["S", 0.1082, 0.0138, 0.1084], ["Mo", 0.6093, 0.6812, 0.054], ["S", 0.2774, 0.3487, 0.9978], ["S", 0.2748, 0.3463, 0.1104], ["Mo", 0.7762, 0.0136, 0.0538], ["S", 0.4424, 0.681, 0.998], ["S", 0.443, 0.6807, 0.1105], ["Mo", 0.611, 0.1808, 0.0544], ["S", 0.2755, 0.8455, 0.9983], ["S", 0.276, 0.8476, 0.1104], ["Mo", 0.7765, 0.5136, 0.0545], ["S", 0.4444, 0.1831, 0.9993], ["S", 0.4431, 0.1805, 0.1101], ["Mo", 0.9423, 0.8469, 0.0533], ["S", 0.6101, 0.5137, 0.9989], ["S", 0.6098, 0.515, 0.1106], ["Mo", 0.9432, 0.3474, 0.0542], ["S", 0.6091, 0.0137, 0.998], ["S", 0.6106, 0.0137, 0.1103], ["Ti", 0.3886, 0.6089, 0.4176], ["Ti", 0.609, 0.5051, 0.4797], ["O", 0.2182, 0.1367, 0.4547], ["Si", 0.9618, 0.6291, 0.6258], ["O", 0.4966, 0.4841, 0.7975], ["O", 0.4113, 0.1289, 0.2917], ["O", 0.4898, 0.6067, 0.2725], ["Ti", 0.9122, 0.2749, 0.6113], ["O", 0.3653, 0.7809, 0.6147], ["Ti", 0.4215, 0.7861, 0.681], ["O", 0.4353, 0.3645, 0.4919], ["Ti", 0.6032, 0.4416, 0.7613], ["O", 0.2899, 0.5403, 0.7881], ["Si", 0.2174, 0.9897, 0.4643], ["O", 0.9669, 0.8218, 0.7297], ["Ti", 0.81, 0.1528, 0.4899], ["O", 0.1306, 0.8442, 0.4324], ["O", 0.2575, 0.7918, 0.8376], ["O", 0.6894, 0.1164, 0.7458], ["O", 0.3184, 0.839, 0.7154], ["O", 0.5568, 0.8668, 0.3056], ["O", 0.7385, 0.6393, 0.2388], ["O", 0.8861, 0.8356, 0.5477], ["Ti", 0.9405, 0.9842, 0.7447], ["Ti", 0.6748, 0.5825, 0.3741], ["O", 0.5414, 0.7484, 0.8385], ["O", 0.1831, 0.2915, 0.5225], ["O", 0.8739, 0.091, 0.6142], ["O", 0.2583, 0.5576, 0.8768], ["O", 0.9795, 0.8775, 0.2001], ["O", 0.7161, 0.4804, 0.5271], ["Ti", 0.9106, 0.4903, 0.7838], ["O", 0.356, 0.5903, 0.5444], ["O", 0.2665, 0.3087, 0.8523], ["O", 0.0456, 0.7649, 0.5917], ["Ti", 0.4257, 0.7783, 0.5571], ["O", 0.2879, 0.7718, 0.5067], ["O", 0.1676, 0.8356, 0.3309], ["Ti", 0.7381, 0.313, 0.413], ["Ti", 0.8638, 0.4535, 0.5288], ["O", 0.6806, 0.3722, 0.2566], ["O", 0.2574, 0.402, 0.4379], ["O", 0.373, 0.0274, 0.9053], ["O", 0.3808, 0.0295, 0.4604], ["Ti", 0.2803, 0.1478, 0.7495], ["Ti", 0.7368, 0.9235, 0.6332], ["O", 0.9671, 0.2303, 0.4556], ["Si", 0.0125, 0.8036, 0.5392], ["O", 0.7568, 0.9234, 0.2418], ["Ti", 0.5749, 0.5, 0.2634], ["O", 0.5509, 0.0136, 0.8223], ["O", 0.1045, 0.0863, 0.7773], ["O", 0.6404, 0.2253, 0.358], ["O", 0.5386, 0.9555, 0.5277], ["O", 0.9262, 0.3565, 0.7526], ["O", 0.3059, 0.3273, 0.7274], ["Ti", 0.026, 0.8403, 0.3618], ["O", 0.6682, 0.1093, 0.2667], ["O", 0.0718, 0.5017, 0.5114], ["O", 0.6613, 0.7253, 0.3447], ["O", 0.8378, 0.2541, 0.5508], ["O", 0.1867, 0.5825, 0.4244], ["O", 0.5266, 0.7958, 0.7439], ["O", 0.7969, 0.3332, 0.4781], ["O", 0.7976, 0.5666, 0.7545], ["O", 0.3611, 0.5978, 0.686], ["Ti", 0.0149, 0.0972, 0.3327], ["Ti", 0.1876, 0.603, 0.8273], ["O", 0.5091, 0.5454, 0.8962], ["O", 0.6799, 0.4474, 0.4259], ["O", 0.1491, 0.9397, 0.5182], ["Ti", 0.374, 0.4961, 0.8501], ["O", 0.8341, 0.0598, 0.3226], ["Ti", 0.0653, 0.3684, 0.4105], ["Ti", 0.4942, 0.9539, 0.4658], ["Ti", 0.6182, 0.8916, 0.7928], ["O", 0.6908, 0.3411, 0.8014], ["Ti", 0.6011, 0.2107, 0.2955], ["Si", 0.2716, 0.2931, 0.4753], ["O", 0.4256, 0.3492, 0.2332], ["O", 0.9144, 0.3956, 0.3932], ["O", 0.2229, 0.0076, 0.7111], ["O", 0.6651, 0.1031, 0.4429], ["Ti", 0.3038, 0.177, 0.2552], ["Ti", 0.5756, 0.1707, 0.7775], ["O", 0.8672, 0.6744, 0.3751], ["O", 0.5901, 0.5583, 0.7135], ["O", 0.3882, 0.6325, 0.3546], ["O", 0.5885, 0.4559, 0.3266], ["Ti", 0.1412, 0.6756, 0.47], ["O", 0.25, 0.0495, 0.2058], ["Ti", 0.1789, 0.4427, 0.5461], ["O", 0.1002, 0.3826, 0.6049], ["O", 0.8013, 0.9283, 0.7878], ["O", 0.1513, 0.1598, 0.2856], ["Ti", 0.3888, 0.5112, 0.7365], ["O", 0.9164, 0.4842, 0.5975], ["O", 0.5998, 0.934, 0.6603], ["Ti", 0.1333, 0.7923, 0.7197], ["O", 0.0764, 0.2761, 0.3614], ["Ti", 0.3766, 0.9713, 0.8463], ["O", 0.6575, 0.6869, 0.4988], ["O", 0.8194, 0.6222, 0.6473], ["O", 0.7867, 0.9771, 0.5028], ["O", 0.0457, 0.0073, 0.3818], ["O", 0.3716, 0.0912, 0.8005], ["O", 0.925, 0.1283, 0.7163], ["O", 0.5358, 0.5673, 0.4214], ["O", 0.9762, 0.6643, 0.5057], ["Si", 0.7068, 0.9906, 0.284], ["Ti", 0.7872, 0.685, 0.7018], ["Si", 0.5224, 0.7091, 0.318], ["O", 0.995, 0.4972, 0.8392], ["O", 0.5075, 0.2575, 0.7359], ["O", 0.8243, 0.27, 0.668], ["Si", 0.8434, 0.2159, 0.7196], ["O", 0.7907, 0.8499, 0.6843], ["Ti", 0.8553, 0.828, 0.2473], ["O", 0.4694, 0.7879, 0.44], ["O", 0.0657, 0.6662, 0.6714], ["O", 0.9497, 0.8845, 0.3041], ["O", 0.0779, 0.6537, 0.7665], ["Si", 0.7434, 0.8289, 0.5288], ["O", 0.6445, 0.8157, 0.5767], ["H", 0.7423, 0.3867, 0.2299], ["H", 0.2551, 0.9142, 0.3197], ["H", 0.3165, 0.0318, 0.189], ["H", 0.0823, 0.9383, 0.201], ["H", 0.1805, 0.2392, 0.837], ["H", 0.5942, 0.749, 0.8663], ["H", 0.5308, 0.4847, 0.9146], ["H", 0.4065, 0.1047, 0.928]]}, "definitions": "The barrier for holes is the channel's valence edge less the insulator's, and that for electrons is the insulator's conduction edge less the channel's. By our own rule, the glass's valence edge passes over one filled level for every 20 anions, which in oxides usually puts it 0.2 to 0.7 eV under the highest, and with nitrogen can put it further. Its conduction edge passes over up to as many empty levels that are spread over fewer than ten atoms.", "run_times": ["r²SCAN and HSE06 on the channel in our DFT code, 2 runs (3 to 12 atoms): 8 to 30 s each on 16 vCPUs (AMD EPYC, Intel Xeon).", "melt, quench and vibrations of the glass with PET-MAD, 6 runs (105 atoms): 2,420 to 3,205 s each on 4 vCPUs (AMD EPYC).", "r²SCAN relaxation of the glass in our DFT code, 6 runs (105 atoms): 201 to 1,240 s each on 16 vCPUs (AMD EPYC, Intel Xeon).", "levels of the glass in our DFT code, once with HSE06 and twice with dielectric-dependent PBE0, 6 runs (105 atoms): 332 to 901 s each on 16 vCPUs (AMD EPYC, Intel Xeon).", "melt and quench of the film with PET-MAD, 16 runs (132 atoms): 990 to 1,675 s each on 4 vCPUs (AMD EPYC, Intel Xeon).", "relaxation of the sheet on the film with PET-MAD and D3, 16 runs (168 atoms): 290 to 605 s each on 4 vCPUs (AMD EPYC, Intel Xeon).", "r²SCAN+rVV10 relaxation of the stack in our DFT code, 16 runs (168 atoms): 79 to 251 s each on 16 vCPUs (AMD EPYC, Intel Xeon)."]}